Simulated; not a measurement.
{"case": "B in place of Si at the interface of Al(001) on Si(001)", "method": "The results below are calculated by density functional theory, and not measured. Each follows the name of its functional. The learned potential PET-MAD relaxed 175 starting structures. From its lowest and displacements of the best, r²SCAN in our DFT code (PAW, 500 eV, Gaussian smearing of 0.1 eV) relaxed 21 to 0.02 eV/Å on a shifted 3×3 k-mesh, and gave the listed sites' values on 6×6. The slab has a dipole correction. Its two ends are held, at the distance that PET-MAD's relaxation or else the clean cell gave, unless r²SCAN's stress across it was over 0.3 GPa and so reset that. HSE06, also in our DFT code, ran on the whole cell at r²SCAN's structures. Its value is its difference from r²SCAN on 4×4, added to r²SCAN's. Taking that on 3×3 instead moves the energies and shifts that are given by up to 0.03 eV. For 3 of HSE06's sites our DFT code warned that a state with a gap or unpaired electrons might lie lower, which wasn't pursued. Band edges are the bulk crystal's in the same functional, placed in the cell by the potential at its atoms. For the lower density, only each region's lowest site, and any undistorted rival of a distorted one, were relaxed again by r²SCAN in a wider cell, with spin where they had it and values on 2×2. The meshes leave a change of under about 0.03 eV between the densities unresolved. A site has spin only where a moment is given. Nothing has spin–orbit coupling.", "check_against_measurements": "This method failed its check against measurements: r²SCAN missed 14 segregation and partition energies at silicides and germanides by 0.46 eV (root mean square), against 0.28 eV for guessing zero, though nearly all of those rest on one study each and about half weren't at equilibrium. Its shifts at the lowest site missed 22 measured changes in the effective barrier, mostly at unknown densities of dopant, by 0.26 eV, against 0.29 eV for guessing no change, and had the right sign for only 11 of the 15 that were 0.1 eV or more. No measurement tested the segregation energy from the semiconductor's interior, which site is lowest, the barriers themselves, or any value in HSE06 or at the lower density.", "numerical_checks": "In 24 cases at contacts, r²SCAN single points in VASP came within 0.08 eV of our DFT code's for one segregation energy each and any shift, and a finer k-mesh moved those by up to 0.04 eV. A longer search found no lower site for that energy but for a form of Se in Si that only a dense sheet can take. A slab thinner by a fifth moved four dopants' energies at one contact by up to 0.07 eV from the semiconductor's interior and 0.13 eV from the metal's.", "limits": "This is one ordered interface at 0 K, with one dopant atom in each cell. It has no steps, dislocations, vacancies, clusters or second phases, which can dominate a real sample, and nothing tests whether so much of the dopant would dissolve.", "interface": "Calculated figures here are r²SCAN's, unless another method is named. Al (fcc, space group Fm-3m, with a = 3.99 Å before straining) is laid with its (001) face on Si(001), and its [1 0 0] direction along the semiconductor's [1 1 0]. The semiconductor has r²SCAN's own lattice, and the contact is strained to fit it, by −3.6% both along that direction and across it. That leaves it under a mean compression of 4.2 GPa, which a relaxed film lacks. That stress raises a dopant's energy inside the contact by about 0.13 eV for each 5 Å³ that it adds, and does the opposite for one that shrinks the crystal. This orientation was picked because it fits a small cell, and needn't be the one in which a real film grows. The Si ends in a plane of 4 Si. The next plane has 4 Al, and the one over it 8 Al. The bonds from the semiconductor to the contact, up to 1.2 times the sum of the covalent radii, are 8 Si–Al of 2.47 Å. The slab has 28 Å of the semiconductor under 14 Å of the contact. The contact's far face is held on the strained crystal's sites, and is bare. Hydrogen closes every bond of the semiconductor's far face. The learned potential PET-MAD searched over where the contact begins and how the two lie, with single atoms of Al added or removed, and r²SCAN relaxed 10 of its lowest structures. The lowest of those was taken. Short anneals with that potential then found no lower arrangement of the same atoms. The search may have missed a lower structure, and kept only abrupt ones, so any mixing or further reaction of the two crystals is left out. The structure wasn't compared with a measured one.", "definitions": "The segregation energy is that of the cell with B on the lowest site found at the interface, less that with it on the lowest found in one side's interior, both in place of Si. It is negative where the dopant prefers the interface, which reaches from about 3.7 Å under the boundary to 3.8 Å over it. The boundary is the height at which Si, below, meets Al. The energies in sites count from that lowest site at the interface. Every cell is neutral and has one dopant, so in an interior too the dopants form a sheet. Its carriers can pass to the other side, 1 to 2 nm away, so that reference isn't a bulk crystal's at a set Fermi level. The shift is the doped cell's barrier for electrons less the clean cell's, from the electrostatic potential at the deep atoms of each side, so that it includes any band bending in the first 1 to 2 nm. The barrier for holes changes by as much the other way. A barrier lies between the Fermi level and a band edge of bulk Si, and is negative where the Fermi level is in that band. B was also tried in place of Al or as an interstitial, with DFT only where the potential put that near the lowest. Sites that replace different atoms are compared at the chemical potentials that the crystals Si and Al set.", "warnings": ["Some of these results are doubtful; see the notes after them."], "dopant_density_in_1e14_per_cm2": 1.69, "segregation_energy_eV": {"from the interior of Si": {"r2SCAN": -0.54, "HSE06": -0.75}}, "electron_barrier_shift_eV": {"r2SCAN": 0.06, "HSE06": 0.1}, "lowest_site_at_the_interface": {"relaxed_in": "r2SCAN", "place": "the first atomic layer of Si", "sort": "in place of Si", "height_over_the_boundary_A": -1.0, "neighbours": "2 Si at 2.03 Å and 2 Al at 2.12 Å", "replaces_atom": 81}, "barriers_eV": {"r2SCAN": {"clean": {"for electrons": 0.63, "for holes": 0.15}, "doped": {"for electrons": 0.69, "for holes": 0.09}}, "HSE06": {"clean": {"for electrons": 0.87, "for holes": 0.28}, "doped": {"for electrons": 0.97, "for holes": 0.18}}}, "at_a_lower_density_in_r2SCAN": {"dopant_density_in_1e14_per_cm2": 0.42, "segregation_energy_eV": {"from the interior of Si": -0.36}, "electron_barrier_shift_eV": 0.02, "neighbours_at_the_interface": "2 Si at 2.02 Å and 2 Al at 2.17 Å"}, "over_all_sorts_of_site_in_r2SCAN": {"lowest_sort": {"at the interface": "in place of Si", "inside Si": "in place of Si", "inside Al": "as an interstitial"}, "segregation_energy_eV": {"from the interior of Si": -0.54, "from the interior of Al": -0.85}, "electron_barrier_shift_eV": 0.06}, "sites": [{"relaxed_in": "r2SCAN", "place": "the interior of Si", "sort": "in place of Si", "height_over_the_boundary_A": -15.7, "neighbours": "4 Si at 2.09 Å", "replaces_atom": 43, "counts_as_the_interface": false, "energy_eV": {"r2SCAN": 0.54, "HSE06": 0.75}, "raises_the_upper_ends_levels_against_the_lowers_by_eV": {"r2SCAN": -0.23}}, {"relaxed_in": "r2SCAN", "place": "the sixth atomic layer of Si", "sort": "in place of Si", "height_over_the_boundary_A": -7.6, "neighbours": "4 Si at 2.09 Å", "replaces_atom": 49, "counts_as_the_interface": false, "energy_eV": {"r2SCAN": 0.46}, "raises_the_upper_ends_levels_against_the_lowers_by_eV": {"r2SCAN": -0.16}}, {"relaxed_in": "r2SCAN", "place": "the third atomic layer of Si", "sort": "in place of Si", "height_over_the_boundary_A": -3.5, "neighbours": "4 Si at 2.08 to 2.09 Å", "replaces_atom": 79, "counts_as_the_interface": true, "energy_eV": {"r2SCAN": 0.34, "HSE06": 0.44}, "electron_barrier_shift_eV": {"r2SCAN": 0.16, "HSE06": 0.29}}, {"relaxed_in": "r2SCAN", "place": "the second atomic layer of Si", "sort": "in place of Si", "height_over_the_boundary_A": -2.3, "neighbours": "4 Si at 2.06 to 2.08 Å", "replaces_atom": 80, "counts_as_the_interface": true, "energy_eV": {"r2SCAN": 0.21}, "electron_barrier_shift_eV": {"r2SCAN": 0.13}}, {"relaxed_in": "r2SCAN", "place": "the first atomic layer of Si", "sort": "in place of Si", "height_over_the_boundary_A": -1.0, "neighbours": "2 Si at 2.03 Å and 2 Al at 2.12 Å", "replaces_atom": 81, "counts_as_the_interface": true, "energy_eV": {"r2SCAN": 0.0, "HSE06": 0.0}, "electron_barrier_shift_eV": {"r2SCAN": 0.06, "HSE06": 0.1}}, {"relaxed_in": "r2SCAN", "place": "the interior of Al", "sort": "as an interstitial", "height_over_the_boundary_A": 6.8, "neighbours": "6 Al at 2.07 to 2.23 Å", "counts_as_the_interface": false, "energy_eV": {"r2SCAN": 0.85}}, {"relaxed_in": "r2SCAN", "place": "the interior of Al", "sort": "in place of Al", "height_over_the_boundary_A": 7.8, "neighbours": "6 Al at 2.26 to 2.56 Å", "replaces_atom": 117, "moved_off_that_site_A": 0.9, "counts_as_the_interface": false, "energy_eV": {"r2SCAN": 1.09}}], "change_in_an_electrons_potential_energy": {"about": "In r²SCAN, with the dopant on that lowest site: the median over the other atoms in slices of 4 Å, against the deep atoms of Si.", "height_over_the_boundary_A": [-29, -25, -21, -18, -15, -11, -6, -2, 2, 6, 10, 14], "eV": [0.0, 0.0, 0.0, 0.0, 0.0, 0.01, 0.01, 0.02, -0.06, -0.06, -0.06, -0.06]}, "structures": {"about": "Cartesian positions in Å, both relaxed in r²SCAN. The doped one has the lowest site at the interface, and began from PET-MAD's relaxed structure. Atoms count from 1.", "cell": [[7.6993, 0.0, 0.0], [0.0, 7.6993, 0.0], [0.0, 0.0, 58.7949]], "boundary_z": 37.15, "held_atoms": [1, 2, 9, 10, 17, 18, 25, 26, 33, 34, 35, 36, 37, 38, 39, 40, 120, 121, 125, 126, 130, 131, 135, 136, 140, 141, 145, 146, 150, 151, 155, 156], "clean": ["Si 3.554 3.855 7.652", "Si 3.903 5.779 8.937", "Si 5.823 1.931 10.297", "Si 5.786 3.855 11.657", "Si 0.012 0.006 13.018", "Si 0.014 1.931 14.380", "Si 1.939 5.780 15.741", "Si 1.939 0.006 17.103", "Si 3.555 0.004 7.651", "Si 3.902 1.929 8.937", "Si 5.823 5.780 10.297", "Si 5.786 0.006 11.657", "Si 0.012 3.856 13.018", "Si 0.014 5.780 14.379", "Si 1.939 1.931 15.741", "Si 1.939 3.855 17.103", "Si 7.404 3.855 7.652", "Si 0.053 5.780 8.937", "Si 1.974 1.931 10.297", "Si 1.937 3.856 11.657", "Si 3.861 0.006 13.018", "Si 3.864 1.931 14.380", "Si 5.789 5.780 15.741", "Si 5.788 0.006 17.103", "Si 7.404 0.006 7.652", "Si 0.053 1.931 8.937", "Si 1.973 5.780 10.297", "Si 1.936 0.006 11.657", "Si 3.861 3.856 13.018", "Si 3.864 5.780 14.380", "Si 5.789 1.931 15.741", "Si 5.788 3.856 17.103", "H 2.081 3.857 7.451", "H 4.120 3.857 6.278", "H 2.081 0.005 7.449", "H 4.121 0.006 6.278", "H 0.270 3.855 6.278", "H 5.930 3.857 7.451", "H 5.930 0.009 7.452", "H 0.269 0.007 6.278", "Si 3.864 3.855 18.464", "Si 3.864 5.780 19.826", "Si 5.788 1.931 21.188", "Si 5.788 3.856 22.549", "Si 0.014 0.006 23.911", "Si 0.014 1.931 25.272", "Si 1.939 5.780 26.633", "Si 1.939 0.006 27.994", "Si 3.863 3.856 29.355", "Si 3.864 0.006 18.464", "Si 3.864 1.931 19.826", "Si 5.788 5.781 21.188", "Si 5.788 0.006 22.549", "Si 0.014 3.856 23.911", "Si 0.014 5.781 25.272", "Si 1.939 1.931 26.633", "Si 1.939 3.856 27.994", "Si 3.863 0.006 29.355", "Si 0.014 3.856 18.464", "Si 0.014 5.780 19.826", "Si 1.939 1.931 21.188", "Si 1.939 3.856 22.549", "Si 3.863 0.006 23.911", "Si 3.863 1.931 25.272", "Si 5.788 5.780 26.633", "Si 5.788 0.006 27.994", "Si 0.014 3.856 29.355", "Si 0.014 0.006 18.464", "Si 0.014 1.931 19.826", "Si 1.939 5.780 21.188", "Si 1.939 0.006 22.549", "Si 3.863 3.856 23.911", "Si 3.863 5.781 25.272", "Si 5.788 1.931 26.633", "Si 5.788 3.856 27.994", "Si 0.014 0.006 29.355", "Si 3.863 5.781 30.716", "Si 5.788 1.931 32.077", "Si 5.788 3.856 33.435", "Si 0.014 0.006 34.800", "Si 0.014 1.931 36.151", "Si 3.863 1.931 30.716", "Si 5.788 5.781 32.077", "Si 5.788 0.006 33.435", "Si 0.014 3.856 34.800", "Si 0.014 5.781 36.151", "Al 5.788 1.931 37.675", "Al 3.863 1.932 39.678", "Al 1.939 1.932 41.800", "Al 1.939 0.007 39.633", "Al 0.014 0.007 41.748", "Al 5.788 5.781 37.675", "Al 3.863 5.781 39.678", "Al 1.939 5.781 41.800", "Al 1.938 3.856 39.633", "Al 0.014 3.856 41.748", "Si 0.014 5.780 30.716", "Si 1.939 1.931 32.077", "Si 1.939 3.856 33.435", "Si 3.863 0.006 34.800", "Si 3.863 1.931 36.151", "Si 0.014 1.931 30.716", "Si 1.939 5.781 32.077", "Si 1.939 0.006 33.435", "Si 3.863 3.856 34.800", "Si 3.863 5.781 36.151", "Al 1.938 1.931 37.675", "Al 0.014 1.931 39.678", "Al 5.788 1.932 41.800", "Al 5.788 0.007 39.633", "Al 3.863 0.007 41.748", "Al 1.938 5.781 37.675", "Al 0.014 5.781 39.678", "Al 5.788 5.781 41.800", "Al 5.788 3.856 39.633", "Al 3.863 3.856 41.748", "Al 3.863 1.932 43.918", "Al 1.938 1.932 45.996", "Al 0.014 1.932 48.090", "Al 5.788 1.932 50.223", "Al 3.859 1.932 52.295", "Al 1.939 0.007 43.880", "Al 0.014 0.007 45.993", "Al 5.788 0.007 48.079", "Al 3.863 0.007 50.223", "Al 1.935 0.007 52.295", "Al 3.863 5.781 43.918", "Al 1.938 5.781 45.996", "Al 0.014 5.781 48.090", "Al 5.788 5.782 50.223", "Al 3.859 5.782 52.295", "Al 1.939 3.857 43.880", "Al 0.014 3.857 45.993", "Al 5.788 3.857 48.079", "Al 3.863 3.857 50.223", "Al 1.935 3.857 52.295", "Al 0.014 1.932 43.918", "Al 5.788 1.932 45.996", "Al 3.863 1.932 48.090", "Al 1.938 1.932 50.223", "Al 0.010 1.932 52.295", "Al 5.788 0.007 43.880", "Al 3.863 0.007 45.993", "Al 1.939 0.007 48.079", "Al 0.013 0.007 50.223", "Al 5.784 0.007 52.295", "Al 0.014 5.781 43.918", "Al 5.788 5.781 45.996", "Al 3.863 5.781 48.090", "Al 1.938 5.782 50.223", "Al 0.010 5.782 52.295", "Al 5.788 3.857 43.880", "Al 3.863 3.857 45.993", "Al 1.939 3.857 48.079", "Al 0.013 3.857 50.223", "Al 5.784 3.857 52.295"], "doped": ["Si 3.554 3.855 7.899", "Si 3.903 5.779 9.184", "Si 5.823 1.930 10.544", "Si 5.786 3.855 11.905", "Si 0.012 0.006 13.266", "Si 0.015 1.930 14.628", "Si 1.939 5.780 15.990", "Si 1.939 0.005 17.352", "Si 3.555 0.004 7.899", "Si 3.902 1.929 9.184", "Si 5.823 5.780 10.545", "Si 5.786 0.006 11.905", "Si 0.012 3.855 13.266", "Si 0.014 5.780 14.628", "Si 1.939 1.930 15.990", "Si 1.939 3.856 17.352", "Si 7.404 3.855 7.899", "Si 0.053 5.780 9.184", "Si 1.973 1.931 10.545", "Si 1.937 3.856 11.905", "Si 3.862 0.006 13.267", "Si 3.864 1.930 14.628", "Si 5.789 5.780 15.990", "Si 5.789 0.005 17.352", "Si 7.404 0.006 7.899", "Si 0.053 1.931 9.185", "Si 1.974 5.780 10.544", "Si 1.937 0.006 11.905", "Si 3.862 3.855 13.267", "Si 3.864 5.780 14.628", "Si 5.789 1.930 15.990", "Si 5.789 3.855 17.352", "H 2.081 3.857 7.698", "H 4.120 3.857 6.526", "H 2.081 0.005 7.697", "H 4.121 0.006 6.526", "H 0.270 3.855 6.526", "H 5.930 3.857 7.698", "H 5.930 0.009 7.699", "H 0.269 0.007 6.526", "Si 3.864 3.856 18.714", "Si 3.865 5.780 20.077", "Si 5.789 1.930 21.436", "Si 5.789 3.854 22.800", "Si 0.015 0.007 24.161", "Si 0.015 1.930 25.527", "Si 1.938 5.780 26.878", "Si 1.939 -0.001 28.245", "Si 3.864 3.867 29.605", "Si 3.864 0.005 18.714", "Si 3.865 1.930 20.074", "Si 5.789 5.780 21.439", "Si 5.789 0.007 22.800", "Si 0.015 3.852 24.161", "Si 0.015 5.779 25.517", "Si 1.940 1.931 26.890", "Si 1.939 3.862 28.245", "Si 3.864 -0.007 29.605", "Si 0.014 3.856 18.714", "Si 0.015 5.780 20.077", "Si 1.940 1.930 21.436", "Si 1.940 3.854 22.799", "Si 3.864 0.007 24.162", "Si 3.864 1.931 25.527", "Si 5.790 5.780 26.878", "Si 5.789 -0.001 28.245", "Si 0.014 3.861 29.607", "Si 0.015 0.005 18.714", "Si 0.015 1.930 20.075", "Si 1.940 5.780 21.439", "Si 1.940 0.007 22.799", "Si 3.864 3.854 24.161", "Si 3.864 5.780 25.520", "Si 5.789 1.930 26.890", "Si 5.789 3.861 28.245", "Si 0.014 -0.001 29.607", "Si 3.865 5.780 30.990", "Si 5.777 1.930 32.302", "Si 5.805 3.831 33.685", "Si 0.015 0.193 35.077", "B 0.017 1.931 36.134", "Si 3.864 1.930 30.938", "Si 5.794 5.780 32.356", "Si 5.806 0.030 33.686", "Si 0.013 3.669 35.076", "Si 0.013 5.781 36.216", "Al 6.142 1.931 37.558", "Al 3.864 1.934 39.156", "Al 1.956 1.933 41.806", "Al 1.942 0.045 39.664", "Al 0.014 -0.001 41.794", "Al 5.846 5.781 37.770", "Al 3.863 5.782 39.652", "Al 1.954 5.782 41.820", "Al 1.943 3.820 39.665", "Al 0.013 3.866 41.794", "Si 0.014 5.780 30.981", "Si 1.949 1.931 32.302", "Si 1.921 3.832 33.685", "Si 3.863 0.028 35.038", "Si 3.866 1.930 36.449", "Si 0.014 1.930 30.956", "Si 1.935 5.780 32.354", "Si 1.921 0.030 33.684", "Si 3.863 3.833 35.039", "Si 3.863 5.780 36.348", "Al 1.589 1.931 37.560", "Al 0.013 1.932 39.812", "Al 5.771 1.933 41.806", "Al 5.784 0.045 39.662", "Al 3.863 0.028 41.706", "Al 1.880 5.780 37.770", "Al 0.013 5.783 39.755", "Al 5.772 5.783 41.820", "Al 5.783 3.820 39.665", "Al 3.863 3.837 41.708", "Al 3.863 1.933 43.905", "Al 1.938 1.932 46.005", "Al 0.014 1.932 48.093", "Al 5.788 1.932 50.223", "Al 3.859 1.932 52.295", "Al 1.945 0.008 43.895", "Al 0.013 0.008 45.996", "Al 5.787 0.006 48.084", "Al 3.863 0.007 50.223", "Al 1.935 0.007 52.295", "Al 3.863 5.781 43.903", "Al 1.942 5.782 46.003", "Al 0.014 5.782 48.095", "Al 5.788 5.782 50.223", "Al 3.859 5.782 52.295", "Al 1.944 3.857 43.895", "Al 0.013 3.857 45.996", "Al 5.787 3.858 48.084", "Al 3.863 3.857 50.223", "Al 1.935 3.857 52.295", "Al 0.014 1.932 43.924", "Al 5.788 1.932 46.005", "Al 3.863 1.932 48.098", "Al 1.938 1.932 50.223", "Al 0.010 1.932 52.295", "Al 5.781 0.008 43.895", "Al 3.863 0.007 45.999", "Al 1.939 0.006 48.084", "Al 0.013 0.007 50.223", "Al 5.784 0.007 52.295", "Al 0.014 5.783 43.945", "Al 5.784 5.782 46.003", "Al 3.863 5.782 48.098", "Al 1.938 5.782 50.223", "Al 0.010 5.782 52.295", "Al 5.783 3.857 43.896", "Al 3.863 3.858 46.000", "Al 1.940 3.858 48.084", "Al 0.013 3.857 50.223", "Al 5.784 3.857 52.295"]}, "notes_on_the_results": {"warnings": ["On some of the other sites r²SCAN's Fermi level reaches a band edge, which limits their shifts.", "In r²SCAN the fit leaves Al under a mean pressure of 4.2 GPa, which can move a misfitting dopant's energy there by tenths of an eV from a relaxed film's.", "In r²SCAN the segregation energy from Si changes by +0.18 eV at the lower density, so the main value isn't a lone dopant's."]}, "run_times": ["r²SCAN relaxation in our DFT code, 30 runs (156 to 157 atoms): 61 to 265 s each on 16 vCPUs (AMD EPYC).", "search of the dopant's sites with the learned potential PET-MAD (156 atoms): 390 s on 16 vCPUs (Intel Xeon).", "r²SCAN single point in our DFT code, 21 runs (1 to 157 atoms): 3 to 264 s each on 16 vCPUs (AMD EPYC).", "HSE06 single point in our DFT code, 7 runs (156 atoms): 121 to 258 s each on 32 vCPUs (AMD EPYC).", "HSE06 single point in our DFT code (156 atoms): 255 s on 16 vCPUs (AMD EPYC).", "r²SCAN relaxation in our DFT code, 7 runs (624 atoms): 463 to 853 s each on 60 vCPUs (AMD EPYC, Intel Xeon).", "r²SCAN single point in our DFT code, 3 runs (624 atoms): 280 to 457 s each on 32 vCPUs (AMD EPYC).", "r²SCAN band edges of a bulk crystal in our DFT code, 2 runs (2 atoms): 5 s each on 16 vCPUs (AMD EPYC).", "HSE06 band edges of a bulk crystal in our DFT code (2 atoms): 7 s on 16 vCPUs (AMD EPYC)."]}